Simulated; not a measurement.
{"property": "hyperfine couplings of a paramagnetic defect, as ESR and ENDOR would see them", "host": "β-Ga₂O₃", "formula": "Ga2O3", "defect": "In on a site of Ga next to Mg on a site of Ga", "symbol": "In_Ga–Mg_Ga", "charge": 1, "spin_S": "1", "lies_on": "site 2 of Ga's 2 kinds (6 O at a mean 2.00 Å in the crystal) and site 2 of Ga's 2 kinds (6 O at a mean 2.00 Å in the crystal)", "method": "Every coupling is calculated by DFT, and not measured, in the plane-wave PAW program VASP 6.6.1 (a patched build), with the tensors as in Szász, Hornos, Marsman and Gali (Phys. Rev. B 88, 075202). Each is under its method's name: the screened hybrid HSE06; DD-PBE0, an unscreened hybrid with a share of 1/ε∞ = 0.265 of exact exchange (with ε∞ from r²SCAN in our DFT code); the meta-GGA r²SCAN; or the GGA PBEsol. With less exact exchange a trapped carrier tends to spread further. The cell has 170 sites, on r²SCAN's lattice from our DFT code, with the Γ point alone, a cutoff of 405 eV and the PAW files Ga_d_GW, In_d, Mg_pv and O. The starting structure and the spin came from an earlier search over sites, shapes and spins, in r²SCAN and HSE06 in our DFT code. HSE06 relaxed it at that spin, aiming at forces under 0.05 eV/Å. Each method was then made self-consistent at that one structure and spin, from HSE06's orbitals. The contact term includes VASP's perturbative term for the core's polarisation at O, which VASP finds with a GGA's potential in every method. It leaves out the frozen core's polarisation at Ga, In and Mg. No zero-field splitting is given, since this method can't give one for spins on heavier atoms or on separate anions. The calculation is scalar-relativistic, with no spin–orbit coupling, and so has no g shift and no orbital term. It has no vibrations either. Nuclear spins, moments and abundances are from EasySpin's table, after Stone (IAEA INDC(NDS)-0658 and 0650).", "lab_check": "For nuclei other than transition-metal guests' own, the method passed its check against 73 measured couplings of 45 centres: HSE06's median error in a coupling's size was 7%, with 65 within 30%. DD-PBE0's was 7%, r²SCAN's 10% and PBEsol's 19%. HSE06's median error in 16 measured quadrupole couplings' sizes was 8%, and 58 of 71 centres had the point group of their source's model. Signs weren't checked, and many of the measured values were read from abstracts or from others' tables. Another 8 measured centres have no finished calculation.", "known_error": "In tests in HSE06 on a few centres, the largest coupling of the atom with the most spin changed by up to 7% in a cell twice as large (5 centres, in SiC, AlN, Si₃N₄ and HfO₂), by up to 3% with a higher cutoff and finer grids (9 centres), and by under 1% when relaxed further (10). In the first two of those tests, weaker couplings changed by up to 11% and 6%. All of those were at the Γ point. For five more centres in smaller cells of InGaZnO₄, In₂O₃ and ZnO, three of them at a mean-value point, the higher cutoff and finer grids changed none by over 4%. In narrower gaps the spin reaches further, and the errors are larger: for Se⁺ in Si, in PBEsol, 512 sites on a mesh changed the nearest Si's coupling by about 20%, and a weaker one by over a factor of two. Each PAW file was tested on a few small radicals or free ions, against all-electron X2C in PySCF in the same functional, with the coupling's operator by our own code. Each isotope below has VASP's error in a for the worst test with s-like spin, and for the worst with pure p or d spin, whose a comes from polarisation alone, where there was such a test. Those errors are percentages of the all-electron HSE06 value, and a positive one lies on the side away from zero. With p or d spin, much of r²SCAN's and PBEsol's difference from HSE06 in a is this error in the core's treatment, so b and the atoms' spins compare the functionals more fairly. The field gradients weren't tested in that way. Quadrupole couplings of B, Zn, Ga, Ge and In may be somewhat off. Searching 61 defects again, with three times the random moves, found a lower state at 7 of their 183 stable charges (4%).", "definitions": "Couplings are for H = S·A·I, with the state's whole spin S, and include the sign of the isotope's magnetic moment. The isotropic part a is the contact term. The axial part b is half of the dipolar principal value of largest size, so an axial tensor has a + 2b along its axis and a − b across it. At g = 2, 28.0 MHz splits a line by 1 mT. Vzz is the electric field gradient's principal value of largest size, and η is |Vxx − Vyy|/|Vzz|. In the methods other than HSE06, b and Vzz are from the principal values whose axes lie nearest to HSE06's. An atom's spin is the net spin, in electrons, of all the space that is nearer to it than to any other atom, so a vacancy's is shared among its neighbours. The parts by angular momentum are those within its PAW sphere, which misses much of a diffuse orbital and can take in some of a neighbour's. Places are in Å from the defect's middle. They and the axes are in the Cartesian frame of the primitive cell below. A small v is a vacancy.", "structure_in_HSE06": {"in_words": "One In lies on a 6-fold site of Ga, with 6 O at 2.07 to 2.20 Å. One Mg lies on a 6-fold site of Ga, with 6 O at 1.96 to 2.15 Å. Those two atoms are 3.08 Å apart.", "atoms_as_element_x_y_z_spin": ["In -0.90 -0.77 -0.98 0.00", "Mg 0.90 0.77 0.98 -0.01", "O 2.78 0.74 1.55 0.05", "O -1.06 0.86 0.49 0.02", "O 1.11 -0.88 -0.24 0.01", "O 1.01 2.37 -0.30 0.00", "O -2.95 -0.77 -1.34 0.00", "O -0.48 0.89 -2.19 0.00", "O -0.51 -2.45 -2.18 0.00", "O 0.57 2.34 2.37 0.87", "O 0.55 -0.83 2.38 0.88", "O -1.02 -2.38 0.51 0.01"]}, "spin_on_all_atoms_by_element": {"HSE06": {"Ga": -0.03, "In": 0.0, "Mg": -0.01, "O": 2.04}, "DD-PBE0": {"Ga": -0.03, "In": 0.0, "Mg": -0.01, "O": 2.04}, "r²SCAN": {"Ga": -0.04, "In": 0.0, "Mg": -0.01, "O": 2.05}, "PBEsol": {"Ga": -0.03, "In": 0.0, "Mg": -0.01, "O": 2.03}}, "isotopes": {"¹¹⁵In": {"I": "9/2", "γ/2π_MHz/T": 9.386, "Q_barn": 0.77, "natural_abundance_percent": 95.71, "tests_on_radicals": {"with s-like spin": {"all_electron_a_in_HSE06_MHz": 3007, "VASP's_error_percent": {"HSE06": -3, "r²SCAN": 0, "PBEsol": 1}}, "with pure p spin": {"all_electron_a_in_HSE06_MHz": -489, "VASP's_error_percent": {"HSE06": -3, "r²SCAN": 2, "PBEsol": -2}}, "VASP's_error_in_b_in_HSE06_percent": 0}}, "²⁵Mg": {"I": "5/2", "γ/2π_MHz/T": -2.608, "Q_barn": 0.199, "natural_abundance_percent": 10.0, "tests_on_radicals": {"with s-like spin": {"all_electron_a_in_HSE06_MHz": -177, "VASP's_error_percent": {"HSE06": 0, "r²SCAN": -6, "PBEsol": 0}}, "VASP's_error_in_b_in_HSE06_percent": 1}}, "¹⁷O": {"I": "5/2", "γ/2π_MHz/T": -5.774, "Q_barn": -0.0256, "natural_abundance_percent": 0.038, "tests_on_radicals": {"with s-like spin": {"all_electron_a_in_HSE06_MHz": -275, "VASP's_error_percent": {"HSE06": 3, "r²SCAN": 15, "PBEsol": 6}}, "with pure p spin": {"all_electron_a_in_HSE06_MHz": -58.8, "VASP's_error_percent": {"HSE06": 5, "r²SCAN": 69, "PBEsol": 19}}, "VASP's_error_in_b_in_HSE06_percent": 2}}, "⁶⁹Ga": {"I": "3/2", "γ/2π_MHz/T": 10.248, "Q_barn": 0.171, "natural_abundance_percent": 60.108, "tests_on_radicals": {"with s-like spin": {"all_electron_a_in_HSE06_MHz": 1783, "VASP's_error_percent": {"HSE06": -1, "r²SCAN": -3, "PBEsol": 0}}, "with pure p spin": {"all_electron_a_in_HSE06_MHz": -310, "VASP's_error_percent": {"HSE06": 22, "r²SCAN": 31, "PBEsol": 5}}, "VASP's_error_in_b_in_HSE06_percent": -2}}}, "about_the_shells": "No symmetry was imposed on the runs. The approximate point group has those of the crystal's operations that keep the nearby atoms within 0.07 Å (0.2 Å in a flexible network, if its bonds match), and the main spins and their couplings within 15%, in HSE06 or on a mesh if one was run. Spins and tensors are averaged over it, since the supercell and its k-point often have less symmetry than the defect. Where they split like nuclei by more than that, the group found is too low. A shell is the nuclei of one element that lie about as far from the defect's middle and whose principal values match within about 5% of the largest, by symmetry or by chance. Its values are their mean, and its place, neighbours and axis are those of one of them. Only the defect's own atoms, those with the most spin and the most strongly coupled are given, and none that lies nearly as close to the defect's image in the next cell. The values are for one frozen structure, whose spin can be gathered on fewer atoms than ESR finds. A real centre that hops or tunnels between like distortions shows their average, and one on another of the host's sites may differ.", "approximate_point_group": "C1", "shells": [{"nucleus": "¹¹⁵In", "count": 1, "role": "the defect's own", "place_Å": "-0.90 -0.77 -0.98", "from_the_nearest_atom_with_the_most_spin_Å": 3.66, "neighbours": "6 O at 2.07 to 2.20 Å", "spin_on_each_atom": {"HSE06": 0.0, "DD-PBE0": 0.0, "r²SCAN": 0.0, "PBEsol": 0.001}, "spin_in_its_sphere_in_HSE06": {"d": 0.001}, "isotropic_a_MHz": {"HSE06": -3.58, "DD-PBE0": -3.15, "r²SCAN": -7.38, "PBEsol": -9.8}, "axial_b_MHz": {"HSE06": 0.29, "DD-PBE0": 0.29, "r²SCAN": 0.36, "PBEsol": 0.39}, "principal_values_in_HSE06_MHz": [-4.01, -3.75, -3.0], "axis_of_b_in_HSE06": "0.25 0.38 0.89", "quadrupole_coupling_eQVzz/h_MHz": {"HSE06": 117, "DD-PBE0": 117, "r²SCAN": 112, "PBEsol": 113}, "η_in_HSE06": 0.26}, {"nucleus": "²⁵Mg", "count": 1, "role": "the defect's own", "place_Å": "0.90 0.77 0.98", "from_the_nearest_atom_with_the_most_spin_Å": 2.15, "neighbours": "6 O at 1.96 to 2.15 Å", "spin_on_each_atom": {"HSE06": -0.007, "DD-PBE0": -0.007, "r²SCAN": -0.009, "PBEsol": -0.006}, "spin_in_its_sphere_in_HSE06": {"s": -0.002, "p": -0.002, "d": -0.001}, "isotropic_a_MHz": {"HSE06": 2.01, "DD-PBE0": 1.98, "r²SCAN": 1.93, "PBEsol": 1.67}, "axial_b_MHz": {"HSE06": 0.14, "DD-PBE0": 0.14, "r²SCAN": 0.09, "PBEsol": 0.05}, "principal_values_in_HSE06_MHz": [2.29, 1.97, 1.78], "axis_of_b_in_HSE06": "0.97 0.00 0.24", "quadrupole_coupling_eQVzz/h_MHz": {"HSE06": -10.0, "DD-PBE0": -10.0, "r²SCAN": -9.01, "PBEsol": -7.08}, "η_in_HSE06": 0.65}, {"nucleus": "¹⁷O", "count": 1, "role": "the one with the most spin in HSE06", "place_Å": "0.55 -0.83 2.38", "neighbours": "2 Ga at 1.92 to 2.12 Å and 1 Mg at 2.15 Å", "spin_on_each_atom": {"HSE06": 0.884, "DD-PBE0": 0.893, "r²SCAN": 0.763, "PBEsol": 0.562}, "spin_in_its_sphere_in_HSE06": {"s": 0.013, "p": 0.701}, "isotropic_a_MHz": {"HSE06": -26.0, "DD-PBE0": -26.8, "r²SCAN": -46.8, "PBEsol": -11.0}, "core's_part_of_a_in_HSE06_MHz": 55.4, "axial_b_MHz": {"HSE06": -65.0, "DD-PBE0": -65.7, "r²SCAN": -56.9, "PBEsol": -40.7}, "principal_values_in_HSE06_MHz": [-156, 39.5, 38.5], "axis_of_b_in_HSE06": "1.00 0.03 -0.09", "quadrupole_coupling_eQVzz/h_MHz": {"HSE06": -14.2, "DD-PBE0": -14.4, "r²SCAN": -11.7, "PBEsol": -6.99}, "η_in_HSE06": 0.39}, {"nucleus": "¹⁷O", "count": 1, "place_Å": "0.57 2.34 2.37", "from_the_nearest_atom_with_the_most_spin_Å": 3.17, "neighbours": "2 Ga at 1.91 to 2.10 Å and 1 Mg at 2.12 Å", "spin_on_each_atom": {"HSE06": 0.874, "DD-PBE0": 0.884, "r²SCAN": 0.75, "PBEsol": 0.56}, "spin_in_its_sphere_in_HSE06": {"s": 0.013, "p": 0.695}, "isotropic_a_MHz": {"HSE06": -26.4, "DD-PBE0": -27.1, "r²SCAN": -46.7, "PBEsol": -11.6}, "core's_part_of_a_in_HSE06_MHz": 55.0, "axial_b_MHz": {"HSE06": -64.6, "DD-PBE0": -65.3, "r²SCAN": -56.3, "PBEsol": -40.8}, "principal_values_in_HSE06_MHz": [-156, 38.8, 37.7], "axis_of_b_in_HSE06": "1.00 0.03 -0.06", "quadrupole_coupling_eQVzz/h_MHz": {"HSE06": -14.0, "DD-PBE0": -14.2, "r²SCAN": -11.5, "PBEsol": -7.04}, "η_in_HSE06": 0.43}, {"nucleus": "⁶⁹Ga", "count": 1, "place_Å": "1.01 2.28 4.23", "from_the_nearest_atom_with_the_most_spin_Å": 3.65, "neighbours": "4 O at 1.81 to 1.91 Å", "spin_on_each_atom": {"HSE06": -0.005, "DD-PBE0": -0.005, "r²SCAN": -0.006, "PBEsol": -0.003}, "spin_in_its_sphere_in_HSE06": {"s": -0.005, "p": -0.01, "d": 0.006}, "isotropic_a_MHz": {"HSE06": -39.8, "DD-PBE0": -39.5, "r²SCAN": -41.1, "PBEsol": -32.5}, "axial_b_MHz": {"HSE06": 1.1, "DD-PBE0": 1.11, "r²SCAN": 1.01, "PBEsol": 0.97}, "principal_values_in_HSE06_MHz": [-41.8, -40.0, -37.6], "axis_of_b_in_HSE06": "-0.57 0.11 0.82", "quadrupole_coupling_eQVzz/h_MHz": {"HSE06": 32.4, "DD-PBE0": 32.8, "r²SCAN": 28.4, "PBEsol": 24.3}, "η_in_HSE06": 0.22}, {"nucleus": "⁶⁹Ga", "count": 1, "place_Å": "1.01 -0.78 4.24", "from_the_nearest_atom_with_the_most_spin_Å": 1.92, "neighbours": "4 O at 1.81 to 1.92 Å", "spin_on_each_atom": {"HSE06": -0.005, "DD-PBE0": -0.005, "r²SCAN": -0.006, "PBEsol": -0.003}, "spin_in_its_sphere_in_HSE06": {"s": -0.005, "p": -0.01, "d": 0.006}, "isotropic_a_MHz": {"HSE06": -39.0, "DD-PBE0": -38.7, "r²SCAN": -40.2, "PBEsol": -31.9}, "axial_b_MHz": {"HSE06": 1.05, "DD-PBE0": 1.06, "r²SCAN": 0.98, "PBEsol": 0.97}, "principal_values_in_HSE06_MHz": [-41.0, -39.2, -36.9], "quadrupole_coupling_eQVzz/h_MHz": {"HSE06": 32.8, "DD-PBE0": 33.1, "r²SCAN": 28.7, "PBEsol": 24.2}, "η_in_HSE06": 0.24}, {"nucleus": "⁶⁹Ga", "count": 1, "place_Å": "0.87 3.89 0.99", "from_the_nearest_atom_with_the_most_spin_Å": 4.93, "neighbours": "6 O at 1.93 to 2.10 Å", "spin_on_each_atom": {"HSE06": -0.006, "DD-PBE0": -0.006, "r²SCAN": -0.006, "PBEsol": -0.005}, "spin_in_its_sphere_in_HSE06": {"s": -0.003, "p": -0.005}, "isotropic_a_MHz": {"HSE06": -20.4, "DD-PBE0": -20.0, "r²SCAN": -21.3, "PBEsol": -21.5}, "axial_b_MHz": {"HSE06": 0.21, "DD-PBE0": 0.21, "r²SCAN": 0.29, "PBEsol": 0.2}, "principal_values_in_HSE06_MHz": [-20.7, -20.4, -19.9], "axis_of_b_in_HSE06": "0.20 0.95 0.24", "quadrupole_coupling_eQVzz/h_MHz": {"HSE06": 19.9, "DD-PBE0": 20.2, "r²SCAN": 17.3, "PBEsol": 14.1}, "η_in_HSE06": 0.13}, {"nucleus": "⁶⁹Ga", "count": 1, "place_Å": "0.91 -2.42 1.02", "from_the_nearest_atom_with_the_most_spin_Å": 2.12, "neighbours": "6 O at 1.92 to 2.12 Å", "spin_on_each_atom": {"HSE06": -0.006, "DD-PBE0": -0.006, "r²SCAN": -0.006, "PBEsol": -0.005}, "spin_in_its_sphere_in_HSE06": {"s": -0.002, "p": -0.005}, "isotropic_a_MHz": {"HSE06": -18.8, "DD-PBE0": -18.4, "r²SCAN": -20.0, "PBEsol": -20.8}, "axial_b_MHz": {"HSE06": 0.17, "DD-PBE0": 0.17, "r²SCAN": 0.26, "PBEsol": 0.2}, "principal_values_in_HSE06_MHz": [-19.1, -18.9, -18.5], "axis_of_b_in_HSE06": "-0.16 0.93 -0.34", "quadrupole_coupling_eQVzz/h_MHz": {"HSE06": 22.3, "DD-PBE0": 22.6, "r²SCAN": 19.7, "PBEsol": 16.2}, "η_in_HSE06": 0.1}], "agreement_between_methods": {"about": "Each is against HSE06. The overlap is 1 − Σ|s − s′|/Σ(|s| + |s′|) over all atoms, and is 1 where their spins are the same. The counts and the mean are over the shells above that have a principal value of 5 MHz or more in HSE06, and the mean is of the changes' sizes, in the principal value whose axis lies nearest to that of HSE06's largest. DD-PBE0 has nearly HSE06's share of exact exchange in this host, so their agreement is little test.", "DD-PBE0": {"overlap_of_the_atoms'_spins": 0.99, "shells_with_the_same_sign_of_a": "6 of 6", "same_strongest_shell": true, "mean_change_in_the_largest_principal_value_percent": 1}, "r²SCAN": {"overlap_of_the_atoms'_spins": 0.88, "shells_with_the_same_sign_of_a": "6 of 6", "same_strongest_shell": true, "mean_change_in_the_largest_principal_value_percent": 4}, "PBEsol": {"overlap_of_the_atoms'_spins": 0.69, "shells_with_the_same_sign_of_a": "6 of 6", "same_strongest_shell": false, "mean_change_in_the_largest_principal_value_percent": 22}}, "host_crystal": {"space_group": "C2/m", "primitive_cell_Å": ["0.0000 3.0398 0.0000", "-1.3888 0.0000 5.6410", "6.1283 -1.5199 0.0022"], "supercell_matrix": [[-2, -2, -1], [-4, 1, 0], [1, -1, -2]], "nearest_image_Å": 12.6}, "run_times": ["a rough start in PBEsol or PBEsol+U, an HSE06 relaxation, and the couplings in HSE06 and then in the three other methods, in VASP (170 atoms): 6,778 s on 32 vCPUs (AMD EPYC)."]}